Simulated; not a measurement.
{"formula": "BaTe3O8", "space_group": "C2/c", "property": "Seebeck coefficient against doping and temperature", "of": {"carriers": "electrons"}, "method": {"name": "Boltzmann equation at a constant relaxation time, on r²SCAN's bands with spin–orbit coupling", "program": "The DFT code and BoltzTraP2 26.3.1", "known_error": "In our only tests with gaps over 1 eV in r²SCAN, on three oxides and TiCoSb, whose gaps reach 2.2 eV, it fell short of all 14 measured coefficients, typically by a third. Our checks add no k-points between the lines that a note describes, so a value can occasionally be off by several times what they show, above all where many bands cross near an edge, as in a supercell."}, "notes": ["Each mass is that of one parabolic band with as many electrons and the same conductivity or Seebeck coefficient.", "The values without an axis are for grains of all orientations side by side. In so low a symmetry the axes are the conductivity's principal ones, which are found anew at each doping and temperature.", "While one sign of carrier conducts, the coefficient depends on how the relaxation time changes with energy, and not on its length. The second set of values has scattering in proportion to the density of states, which in doped crystals missed measurements by more, nearly always falling short, and sometimes had the wrong sign.", "The highest power factor is sought among the dopings of 10¹⁷ to 10²¹ per cm³ that give the coefficient the carriers' own sign, and leave the Fermi level within 0.5 eV of the gap.", "Doping only moves the Fermi level in the static crystal's bands, which is crude at 10²¹ per cm³. Phonon drag and polarons are left out, and whether the crystal can be so doped or so heated isn't calculated.", "The remaining notes are on the crystal's structure and ground state.", "The gap in r²SCAN is typically 20 to 30% too narrow, by our tests."], "caution": "The crystal's structure or ground state is in some doubt; see the notes after the results.", "values": {"net_doping_per_cm3": [1e+18, 1e+19, 1e+20, 1e+21], "seebeck_coefficient_microvolt_per_K": {"300 K": [-545, -354, -195, -58], "600 K": [-670, -472, -279, -105], "900 K": [-717, -519, -322, -134]}, "seebeck_coefficient_with_scattering_by_density_of_states_microvolt_per_K": {"300 K": [-404, -212, -70, -35], "600 K": [-555, -359, -181, -76], "900 K": [-642, -445, -256, -116]}, "seebeck_coefficient_by_axis_microvolt_per_K": {"best conducting": {"300 K": [-555, -364, -203, -62], "600 K": [-678, -480, -287, -110], "900 K": [-724, -526, -329, -139]}, "second": {"300 K": [-536, -345, -186, -44], "600 K": [-651, -453, -260, -77], "900 K": [-692, -493, -296, -99]}, "third": {"300 K": [-525, -334, -178, -59], "600 K": [-660, -463, -273, -115], "900 K": [-721, -523, -328, -149]}}, "conductivity_over_relaxation_time_1e18_per_ohm_m_s": {"300 K": [0.037, 0.36, 3.3, 25], "600 K": [0.028, 0.28, 2.7, 22], "900 K": [0.024, 0.24, 2.4, 20]}, "conductivity_over_relaxation_time_by_axis_1e18_per_ohm_m_s": {"best conducting": {"300 K": [0.065, 0.64, 6.0, 50], "600 K": [0.054, 0.54, 5.3, 45], "900 K": [0.047, 0.47, 4.7, 42]}, "second": {"300 K": [0.026, 0.25, 2.2, 14], "600 K": [0.018, 0.18, 1.7, 12], "900 K": [0.014, 0.14, 1.3, 9.9]}, "third": {"300 K": [0.02, 0.19, 1.6, 10], "600 K": [0.013, 0.13, 1.3, 9.9], "900 K": [0.011, 0.11, 1.1, 9.5]}}, "fermi_level_above_the_conduction_band_bottom_eV": {"300 K": [-0.08, -0.02, 0.05, 0.18], "600 K": [-0.25, -0.13, -0.01, 0.16], "900 K": [-0.44, -0.27, -0.08, 0.14]}, "conductivity_mass_in_electron_masses": {"300 K": [0.76, 0.77, 0.86, 1.1], "600 K": [0.99, 1.0, 1.0, 1.3], "900 K": [1.2, 1.2, 1.2, 1.4]}, "seebeck_mass_in_electron_masses": {"300 K": [1.5, 1.6, 2.0, 2.0], "600 K": [2.0, 2.0, 2.0, 1.9], "900 K": [1.9, 1.9, 1.9, 1.7]}, "highest_power_factor_over_relaxation_time_1e10_W_per_m_K2_s": {"300 K": 15, "600 K": 30, "900 K": 40}, "doping_at_that_power_factor_per_cm3": {"300 K": 3e+20, "600 K": 4e+20, "900 K": 6e+20}, "seebeck_coefficient_at_that_power_factor_microvolt_per_K": {"300 K": -134, "600 K": -166, "900 K": -177}, "gap_of_these_bands_eV": 3.21}, "structure": {"cell": {"a": 13.281, "b": 6.338, "c": 10.014, "beta": 115.09}, "sites": [["Ba", "4e", 0, 0.4436, 0.25], ["Te", "4a", 0, 0, 0], ["Te", "8f", 0.2076, 0.0958, 0.8578], ["O", "8f", 0.0853, 0.1919, 0.6641], ["O", "8f", 0.0863, 0.2267, 0.1018], ["O", "8f", 0.1039, 0.0648, 0.406], ["O", "8f", 0.1943, 0.3813, 0.907]], "relaxed_in": "r²SCAN", "starting_structure": "a guess, made by putting other elements into another crystal's structure, and relaxing or resizing it with learned potentials"}, "ground_state": {"method": "r²SCAN", "program": "dft", "energy_above_hull_meV_per_atom": 17, "magnetic_order": "none"}, "notes_on_the_results": {"notes": ["The bands have a gap of 3.21 eV, against a gap of 3.24 eV without spin–orbit coupling.", "Within 0.3 eV of their bottom, the conduction bands have minima at the zone-boundary point k = (1, 0, 0) (one valley), at the zone-boundary point k = (0.5, 0.5, −0.5) (2 valleys, 0.06 eV higher) and at the zone-boundary point k = (1, 0, 0) (one valley, 0.23 eV higher). Here k is in the reciprocal axes of the conventional cell. Valleys with a barrier of under 15 meV between them count as one. Where two bands cross, the interpolation can make the crossing look like a valley.", "The sums count the calculated bands' states within 1.2 eV of the band edges, with BoltzTraP2's limit on the Fermi function's argument (fd._FD_XMAX) set to 60. For the second set, our script finds the mean squared velocity at each energy in bins of 0.005 meV, on up to eight randomly shifted k-meshes.", "BoltzTraP2 interpolated the bands from 2,131 k-points that symmetry leaves distinct, and misses further points near the edges by about 1 meV. The crystal's lattice planes lie up to 9.1 Å apart, so each k-point near a band edge was put on a line of 16 across the zone, at right angles to those planes. As a check, the sums were repeated with lines of half as many, and with a Fourier series that is smoother from one line to the next, each time with other random shifts. That changes the given tables of Seebeck coefficients and conductivities by 1% or less, with a coefficient's size taken as at least 86 μV/K and at most 500.", "The remaining notes are on the crystal's structure and ground state.", "Another structure of this formula, one built by analogy in space group P4_2/m, lies 7 meV per atom below the crystal."]}, "run_times": {"this_property": ["r²SCAN+SOC single point with band energies, 3 runs (24 atoms, 30 k-points): from 36 s (bands at 31 k-points) to 2.3 min (bands at 95 k-points) on 16 vCPUs (Intel Xeon), summing to 4.7 min.", "r²SCAN+SOC single point with band energies, 11 runs (24 atoms, 30 k-points): from 1.8 min to 14 min (both of those: bands at 174 k-points) on 16 vCPUs (Intel Xeon), summing to 56 min.", "BoltzTraP2, band interpolation and Boltzmann transport, 3 runs (24 atoms, 18 bands): from 17 s (1,071 irreducible k-points) to 40 s (2,131 irreducible k-points) on 4 vCPUs (AMD EPYC), summing to 96 s.", "BoltzTraP2, band interpolation and search for valleys (24 atoms, 18 bands, 221 irreducible k-points): 4 s on 4 vCPUs (AMD EPYC).", "Together these used 16 vCPU-hours."]}}